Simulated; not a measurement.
{"formula": "NaIr4S8", "space_group": "Cm", "property": "relaxed structure and formation energy", "method": {"name": "r²SCAN", "program": "dft", "known_error": "On compounds other than oxides and halides in our tests, it missed measured formation enthalpies by 0.06 eV per atom and volumes by 1.6% on average. Its competing phases and elements may have used any of our builds. Put on one zero, their energies agreed within 0.13 meV per atom in nine of ten, but about one magnetic run in fifty ended in another state."}, "notes": ["A learned potential took the relaxation's first steps, and DFT finished it. No distortion of lower symmetry was looked for, except any that an order of spins or orbitals brings, so the crystal may be unstable against one.", "The values with spin–orbit coupling rest on a further run, with no atom moved. All the others leave it out.", "The hull is built from a list of measured and predicted phases of these elements, in the same method. Most of those were relaxed by a learned potential and then loosely by DFT, which in a few left the potential's cell as it was.", "In our tests the cohesive energies of 22 transition metals missed by 0.4 eV per atom on average, and a compound carries its elements' errors in proportion.", "The states at the Fermi level are averaged over about 0.1 eV.", "A label such as Ir1 counts that element's sites, in the structure's order.", "The formation energy is relative to bcc Na, fcc Ir and orthorhombic S₈.", "Our list of phases has no other structure of this formula, so none was compared."], "values": {"formation_energy_eV_per_atom": -0.637, "energy_above_hull_meV_per_atom": 0, "cohesive_energy_eV_per_atom": 4.73, "band_gap_eV": 0.0, "states_at_fermi_level_per_eV_per_atom": 0.3, "unenhanced_sommerfeld_coefficient_mJ_per_K2_per_mol_of_atoms": 0.7, "density_g_per_cm3": 7.44, "volume_Å3_per_atom": 18.01, "magnetic_order": "none", "formation_energy_with_spin_orbit_eV_per_atom": -0.636, "band_gap_with_spin_orbit_eV": 0.0, "states_at_fermi_level_with_spin_orbit_per_eV_per_atom": 0.33, "dimensions_of_bonding": 3, "is_polar": true, "nearest_neighbours_Å": {"Ir–S": 2.27, "Na–S": 2.8}, "neighbours": {"Na": "6 S at 2.80 to 3.05 Å", "Ir1, Ir2, Ir3 and Ir4": "6 S at 2.27 to 2.41 Å [IrS₆ octahedron, angles 80 to 101°]", "S1 and S2": "3 Ir at 2.36 to 2.41 Å", "S3": "3 Ir (1 at 2.30 and 2 at 2.35 Å) and 1 S at 2.42 Å", "S4": "3 Ir (1 at 2.27 and 2 at 2.32 Å) and 1 S at 2.42 Å", "S5 and S6": "3 Ir at 2.39 to 2.41 Å and 2 Na at 2.92 to 3.05 Å", "S7 and S8": "3 Ir at 2.34 to 2.39 Å and 1 Na at 2.80 to 2.86 Å"}, "shortest_distances_of_other_pairs_Å": {"Na–Na": 3.58, "Ir–Ir": 3.58, "Na–Ir": 3.63}, "lowest_mixture_of_other_formulas": [{"formula": "IrS2", "space_group": "Pnma", "share_of_atoms": 0.692, "formation_energy_eV_per_atom": -0.52, "structure_is_from": "the Materials Project"}, {"formula": "NaIrS2", "space_group": "P-3m1", "share_of_atoms": 0.308, "formation_energy_eV_per_atom": -0.864, "structure_is_from": "OQMD"}], "energy_above_that_mixture_meV_per_atom": -11}, "structure": {"cell": {"a": 15.196, "b": 3.581, "c": 10.5, "beta": 124.98}, "sites": [["Na", "2a", 0, 0, 0], ["Ir", "2a", 0.0711, 0, 0.3938], ["Ir", "2a", 0.2855, 0, 0.111], ["Ir", "2a", 0.5965, 0, 0.7522], ["Ir", "2a", 0.8073, 0, 0.4762], ["S", "2a", 0.219, 0, 0.8399], ["S", "2a", 0.2607, 0, 0.5793], ["S", "2a", 0.3421, 0, 0.3666], ["S", "2a", 0.5352, 0, 0.4977], ["S", "2a", 0.6165, 0, 0.2875], ["S", "2a", 0.6591, 0, 0.0198], ["S", "2a", 0.9011, 0, 0.157], ["S", "2a", 0.9785, 0, 0.7114]], "relaxed_in": "r²SCAN", "before_relaxation": {"source": "a guess, made by putting other elements into another crystal's structure, and relaxing or resizing it with learned potentials", "space_group": "Cm", "cell": {"a": 15.219, "b": 3.567, "c": 10.617, "beta": 125.5}, "sites": [["Na", "2a", 0, 0, 0], ["Ir", "2a", 0.086, 0, 0.4103], ["Ir", "2a", 0.2986, 0, 0.1279], ["Ir", "2a", 0.6119, 0, 0.7691], ["Ir", "2a", 0.8238, 0, 0.4888], ["S", "2a", 0.2416, 0, 0.8648], ["S", "2a", 0.2794, 0, 0.5968], ["S", "2a", 0.3592, 0, 0.3832], ["S", "2a", 0.5514, 0, 0.516], ["S", "2a", 0.6306, 0, 0.3032], ["S", "2a", 0.6692, 0, 0.0313], ["S", "2a", 0.9148, 0, 0.1762], ["S", "2a", 0.9949, 0, 0.7222]]}}, "notes_on_the_results": {"notes": ["Through its 6 S, Na shares a face with 1 Ir, edges with 2 Na and 3 Ir, and corners with 9 Ir. Through its 6 S, each Ir shares a face with 0 to 1 Na, edges with 0 to 2 Na and 4 Ir, and corners with 0 to 4 Na and 4 Ir (Ir–S–Ir 117 to 122°).", "No lower state came from starting with parallel spins.", "Its Fermi level lies about 0.3 eV below a gap of about 1.0 eV, with 1 hole between them for every 13 atoms."]}, "run_times": {"relaxation_and_ground_state": ["The learned potential PET-MAD, first guess at the structure, which DFT may not use (13 atoms): 9 s on 4 vCPUs (Intel Xeon).", "r²SCAN single point, 2 runs (13 atoms): 15 s (160 k-points, light settings) and 34 s (48 k-points, spin-polarised) on 4 vCPUs (Intel Xeon).", "r²SCAN single point, 3 runs (13 atoms): from 14 s (400 k-points) to 37 s (160 k-points, spin-polarised, light settings) on 16 vCPUs (Intel Xeon), summing to 68 s.", "r²SCAN relaxation (13 atoms, 192 k-points, 8 steps): 39 s on 16 vCPUs (Intel Xeon).", "r²SCAN single point with band energies (13 atoms, 216 k-points, bands at 283 k-points): 36 s on 16 vCPUs (Intel Xeon).", "r²SCAN single point with density of states (13 atoms, 108 k-points, 864-point k-mesh for the density of states): 21 s on 16 vCPUs (Intel Xeon).", "r²SCAN+SOC single point with density of states (13 atoms, 108 k-points, 864-point k-mesh for the density of states): 86 s on 16 vCPUs (Intel Xeon).", "Together these used 71 vCPU-minutes."]}}